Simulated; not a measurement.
{"property": "formation energy and charge levels of a defect in a 2D semiconductor or insulator", "host": "monolayer BiOCl (matlockite type)", "formula": "BiOCl", "defect": "Zn on a site of Bi", "symbol": "Zn_Bi", "series": ["Atoms on a site of Bi, in monolayer BiOCl, with what is put in changing", "Monolayers with Zn on the site of a cation, with the host changing"], "method": "Plane-wave PAW DFT in our DFT code, on a free-standing monolayer that repeats only in its plane, with no symmetry and no vibrations. r²SCAN+rVV10 made 96 rough relaxations in a cell of 54 sites at one k-point, from different sites, remade bonds, random moves and net spins, and from the lowest neutral shapes among 120 relaxations in a learned potential. The search had no starts from the learned potential PET-MAD. In 3,051 other cases its starts gave a neutral form over 0.1 eV (4% of a typical gap) below the other first starts' in 1.0%, and such a form of another defect in 2.4%. That test covered only neutral states. r²SCAN+rVV10 relaxed the lowest few at each charge in the main cell of 150 sites at Γ, and HSE06, which has no dispersion here, relaxed the lowest few of those, and each charge's shape at the next. r²SCAN+rVV10 also tried HSE06's lowest. rev-vdW-DF2 relaxed only r²SCAN+rVV10's lowest, or failing that HSE06's. Each of these three functionals has its own lattice, which is held. Forces were brought under 0.025 eV/Å. The charges from −2 to +2 were tried. The screened hybrid is a single point on HSE06's structure. It is r²SCAN with a share of exact exchange that follows the sheet's calculated screening, from 16% at short range to 100% at long range. Spin–orbit coupling is only in the values that name it, which are single points with any moment along the normal. Each listed charge's lowest state in the main cell was tested by our DFT code's search for lower electronic states. A charged cell is corrected to a lone defect by our own form of the dielectric-slab correction (after Komsa and others, Phys. Rev. X 4, 031044), with r²SCAN+rVV10's static polarisabilities and the far atoms' potentials.", "lab_check_and_known_error": "This kind missed its lab check for levels, sites and ionisation energies, and passed it for the type of doping. The levels were measured by tunnelling in Mo and W dichalcogenides on substrates, while these sheets are free, and are themselves uncertain by 0.1 to 0.35 eV. With spin–orbit shifts added, HSE06's one-electron levels missed 21 measured depths by 0.30 eV on average (14% of the gap, against a mark of 10%), mostly by being shallower, and ordered 87% of clearly different pairs rightly. Its charge transition levels missed 12 by 0.29 eV (15%), the screened hybrid's by 0.27 (14%), and both ordered only 55% rightly. HSE06 had the measured type of doping in 24 of 26 cases, and the site, shape or spin in 10 of 14, some of them measured on thicker crystals, and two hosts' ionisation energies missed by 3% on average. Before doubtful measurements were set aside those were 25 of 29, 10 of 15 and, for three hosts, 6%. No formation energy was checked against a measurement. In r²SCAN+rVV10, and mostly in Mo and W dichalcogenides, a cell about twice as large moved formation energies and levels by 0.02 eV on average (under 1% of the mean energy or gap), though a shallow carrier's can move by 0.2. In that functional VASP repeated 49 formation energies to 0.02 eV on average (0.7% of their mean size), and 99 levels to under 0.01 eV (0.3% of the gap). In 59 cases from across this kind, a search with three times the starts found an HSE06 state that was over 0.1 eV lower (4% of a typical gap) at 10 of 195 charges, by up to 0.85 eV, though at none in a Mo or W dichalcogenide.", "definitions": "A defect counts as named while its guests stay near their sites and no other atom leaves its own by most of a bond. Other defects of the same atoms, such as swaps, weren't searched in full. Charge transition levels are thermodynamic, between the lowest shapes and spins found at each charge, and include the weakly screened energy of charging a sheet in vacuum. Of the band gaps, only the screened hybrid's and G₀W₀'s have that energy too, so a level just beyond another method's edge (a negative depth) can be inside a free sheet's gap. The screened hybrid's depths can be a few tenths of an eV too large, as its gap is mostly wider than G₀W₀'s and lacks spin–orbit coupling. A substrate or a dielectric would narrow the gap, and make donors and acceptors shallower. A carrier spreads over the cell if its mean weight on the outer half of the atoms is over 60% of that on all. A charge that is only such a carrier isn't counted, and a method that doesn't hold a charge has no value for its levels. A defect that is positive at mid-gap acts as a donor, and one that is negative as an acceptor, while a neutral one may still be a deep trap. There two charges are given where a level lies within 0.1 eV, and a neutral defect's spread carrier counts as given up. The screening length is 2π times the in-plane polarisability. One-electron levels are Kohn–Sham eigenvalues above that method's valence band, aligned by the far atoms with no charge correction. They're among the ten bands on either side of the last filled one, less those that spread over the cell. Without spin or spin–orbit coupling each holds two electrons. HSE06's solid reservoirs have r²SCAN+rVV10's cells, which are scaled to its own minimum unless they hold layers, chains or molecules. In a limit that is rich in one of the host's elements, the monolayer sets the other's, and no further compound is considered. A method in which the monolayer is unstable against its elements has no such limits. Heights count from the bent sheet, and nearest atoms are in Å from the defect's middle, with z along the normal. Moments are Hirshfeld's. A small v is a vacancy.", "notes": ["Zn_Bi(+1) is counted, in r²SCAN+rVV10 and the runs that start from it, with another shape. There: One O lies 1.34 Å along the normal and 0.58 Å sideways from a site of O, with 1 Cl at 1.68 Å, 1 Zn at 1.98 Å and 1 Bi at 2.54 Å. From it, that site's other neighbours are 4 O at 2.65, 2.90, 3.03 and 3.42 Å and 2 Bi at 3.09 and 3.78 Å. One Zn lies 0.30 Å inwards and 0.34 Å sideways from a site of Bi, with 3 O at 1.98 (×2) and 2.07 Å and 1 Cl at 2.47 Å. From it, that site's other neighbours are 1 O at 2.33 Å and 3 Cl at 3.05 (×2) and 3.69 Å. Those two sites are 2.31 Å apart.", "At the charge -2, r²SCAN+rVV10 didn't hold a further electron at the defect.", "The charge +3 wasn't tried, and may be stable too."], "host_values": {"lattice_constants_Å": {"HSE06": [3.855], "r²SCAN+rVV10": [3.851], "rev-vdW-DF2": [3.877]}, "bonds_in_HSE06_Å": {"Bi–O": [2.3], "Bi–Cl": [3.06]}, "band_gap_eV": {"HSE06": 3.77, "screened hybrid": 4.93, "r²SCAN+rVV10": 3.2, "rev-vdW-DF2": 2.75, "r²SCAN+rVV10 with spin–orbit coupling": 2.85, "G₀W₀ from r²SCAN, on HSE06's structure": 4.82}, "valence_band_from_the_vacuum_eV": {"HSE06": -8.18, "screened hybrid": -8.81, "r²SCAN+rVV10": -7.71, "rev-vdW-DF2": -7.66, "r²SCAN+rVV10 with spin–orbit coupling": -7.74}, "static_screening_length_in_r²SCAN+rVV10_Å": 226.0, "carriers_trapped_by_the_perfect_sheet": {"about": "In the same cells and methods, the sheet with no defect was searched for a pair of holes or of electrons that traps itself, from joined atoms and broken bonds, and in HSE06 for a single carrier, from a few distortions. A positive depth means that they are lower trapped than in the band, and a negative one that the state is metastable. No barrier to trapping was calculated, and none of this was checked against a measurement.", "states": [{"carriers": "two electrons", "structure_in_HSE06": "Of the host's atoms, these have drawn together: Bi–Bi from 3.86 to 3.00 Å. Of the host's atoms, these have drawn apart: Bi–O from 2.30 to 2.90 Å and Bi–O from 2.30 to 2.91 Å.", "transition": "(0/-2)", "below_the_conduction_band_eV": {"HSE06": -0.48, "screened hybrid": 0.02, "r²SCAN+rVV10": -0.71}}, {"carriers": "a hole", "structure_in_HSE06": "No bond is made or broken. The largest moment is 0.16 μB, on Bi.", "transition": "(+1/0)", "above_the_valence_band_eV": {"HSE06": -0.05, "screened hybrid": 0.51}}, {"carriers": "two holes", "structure_in_HSE06": "One O lies 1.30 Å sideways from a site of O, with 1 O at 1.45 Å and 2 Bi at 2.29 Å. From it, that site's other neighbours are 3 O at 3.00 (×2) and 3.87 Å and 2 Bi at 3.45 Å.", "transition": "(+2/0)", "above_the_valence_band_eV": {"HSE06": 0.07, "screened hybrid": 0.5, "r²SCAN+rVV10": -0.53}}]}, "formation_energy_eV_per_formula_unit": {"HSE06": -3.67, "r²SCAN+rVV10": -4.31, "rev-vdW-DF2": -4.11}}, "formation_energy_when_neutral_eV": {"caution": "Some of these results are doubtful; see the notes after them.", "from hcp Zn and solid Bi (R-3m)": {"HSE06": 2.27, "r²SCAN+rVV10": 2.16, "rev-vdW-DF2": 2.19}, "notes_on_the_results": {"caution": ["A carrier spreads over the cell, so this value depends on the cell's size. In r²SCAN+rVV10 it moves by +0.15 eV from Γ to the zone's boundary."]}}, "charge_with_the_Fermi_level_at_mid_gap": {"HSE06": "-1", "screened hybrid": "-1", "r²SCAN+rVV10": "-1", "rev-vdW-DF2": "-1"}, "charges_stable_within_the_gap": {"HSE06": [2, -1], "screened hybrid": [2, -1]}, "charge_transition_levels": [{"transition": "(+2/+1)", "from_the_vacuum_eV": {"HSE06": -7.47, "screened hybrid": -7.57, "r²SCAN+rVV10": -7.49, "rev-vdW-DF2": -7.56, "r²SCAN+rVV10 with spin–orbit coupling": -7.47}, "above_the_valence_band_eV": {"HSE06": 0.71, "screened hybrid": 1.23, "r²SCAN+rVV10": 0.22, "rev-vdW-DF2": 0.1, "r²SCAN+rVV10 with spin–orbit coupling": 0.27}, "below_the_conduction_band_eV": {"HSE06": 3.06, "screened hybrid": 3.7, "r²SCAN+rVV10": 2.97, "rev-vdW-DF2": 2.65, "r²SCAN+rVV10 with spin–orbit coupling": 2.58}, "notes_on_the_results": {"caution": ["At the charge +1, r²SCAN+rVV10 has another shape or spin than HSE06, and rev-vdW-DF2 starts from that. In HSE06 the charge +1 is never the lowest (negative U)."]}}, {"transition": "(+1/0)", "caution": "Some of these results are doubtful; see the notes after them.", "from_the_vacuum_eV": {"HSE06": -7.08, "screened hybrid": -7.34, "r²SCAN+rVV10": -7.78, "rev-vdW-DF2": -7.68, "r²SCAN+rVV10 with spin–orbit coupling": -7.71}, "above_the_valence_band_eV": {"HSE06": 1.09, "screened hybrid": 1.47, "r²SCAN+rVV10": -0.07, "rev-vdW-DF2": -0.02, "r²SCAN+rVV10 with spin–orbit coupling": 0.03}, "below_the_conduction_band_eV": {"HSE06": 2.68, "screened hybrid": 3.46, "r²SCAN+rVV10": 3.27, "rev-vdW-DF2": 2.78, "r²SCAN+rVV10 with spin–orbit coupling": 2.82}, "notes_on_the_results": {"caution": ["A carrier spreads over the cell at one of the two charges, so this value depends on the cell's size. In r²SCAN+rVV10 it moves by +0.14 eV from Γ to the zone's boundary. At the charge +1, r²SCAN+rVV10 has another shape or spin than HSE06, and rev-vdW-DF2 starts from that. In HSE06 the charge +1 is never the lowest (negative U)."]}}, {"transition": "(0/-1)", "caution": "Some of these results are doubtful; see the notes after them.", "from_the_vacuum_eV": {"HSE06": -8.0, "screened hybrid": -8.1, "r²SCAN+rVV10": -7.56, "rev-vdW-DF2": -7.51, "r²SCAN+rVV10 with spin–orbit coupling": -7.58}, "above_the_valence_band_eV": {"HSE06": 0.18, "screened hybrid": 0.7, "r²SCAN+rVV10": 0.15, "rev-vdW-DF2": 0.15, "r²SCAN+rVV10 with spin–orbit coupling": 0.16}, "below_the_conduction_band_eV": {"HSE06": 3.59, "screened hybrid": 4.23, "r²SCAN+rVV10": 3.04, "rev-vdW-DF2": 2.6, "r²SCAN+rVV10 with spin–orbit coupling": 2.69}, "notes_on_the_results": {"caution": ["A carrier spreads over the cell, so this is a shallow, band-like level whose depth is mostly set by the cell's size, above all in the screened hybrid. In r²SCAN+rVV10 it moves by -0.15 eV from Γ to the zone's boundary. In HSE06 and the screened hybrid the perfect sheet's own level for trapped holes is deeper than this one or within 0.2 eV of it, so in this step the defect holds them little better, if at all. In HSE06 the charge 0 is never the lowest (negative U)."]}}, {"transition": "(+2/-1)", "from_the_vacuum_eV": {"HSE06": -7.52, "screened hybrid": -7.67, "r²SCAN+rVV10": -7.61, "rev-vdW-DF2": -7.58, "r²SCAN+rVV10 with spin–orbit coupling": -7.59}, "above_the_valence_band_eV": {"HSE06": 0.66, "screened hybrid": 1.13, "r²SCAN+rVV10": 0.1, "rev-vdW-DF2": 0.08, "r²SCAN+rVV10 with spin–orbit coupling": 0.15}, "below_the_conduction_band_eV": {"HSE06": 3.11, "screened hybrid": 3.8, "r²SCAN+rVV10": 3.1, "rev-vdW-DF2": 2.68, "r²SCAN+rVV10 with spin–orbit coupling": 2.7}}], "agreement_of_the_methods": "HSE06, r²SCAN+rVV10 and rev-vdW-DF2 agree on the sign of the formation energy from the elements, and span 0.11 eV, or 5% of the largest. HSE06, screened hybrid, r²SCAN+rVV10 and rev-vdW-DF2 agree on its charge at mid-gap. From the vacuum, the 4 functionals' (+2/+1) levels span 0.10 eV, or 3% of HSE06's gap. From the vacuum, the 4 functionals' (+1/0) levels span 0.70 eV, or 19% of HSE06's gap. From the vacuum, the 4 functionals' (0/-1) levels span 0.59 eV, or 16% of HSE06's gap. From the vacuum, the 4 functionals' (+2/-1) levels span 0.15 eV, or 4% of HSE06's gap.", "states": [{"charge": 2, "method": "HSE06", "net_spin_μB": 1, "structure": "One O lies 0.38 Å along the normal and 1.17 Å sideways from a site of O, with 1 O at 1.30 Å and 1 Zn at 2.07 Å. From it, that site's other neighbours are 3 O at 2.80, 3.23 and 3.73 Å and 3 Bi at 2.93, 3.28 and 3.31 Å. One Zn lies 0.27 Å outwards and 0.65 Å sideways from a site of Bi, with 3 O at 2.07, 2.20 and 2.25 Å and 3 Cl at 2.40, 2.44 and 2.49 Å. From it, that site's other neighbours are 1 O at 2.85 Å and 1 Cl at 3.90 Å. Those two sites are 2.30 Å apart. Of the host's atoms, these have drawn together: Bi–Cl from 3.06 to 2.66 Å and Bi–Cl from 3.06 to 2.71 Å. Of the host's atoms, these have drawn apart: Bi–Cl from 3.06 to 3.57 Å, Bi–O from 2.30 to 2.77 Å and Bi–O from 2.30 to 2.81 Å.", "largest_moments_μB": ["O 0.52", "O 0.40"], "Bader_charges_e": ["O -0.34", "Zn +1.31"], "one_electron_levels_in_the_gap_eV": {"HSE06": ["2.56: down, empty, 84% on O, 8% on Bi, 7% on Cl"], "r²SCAN+rVV10 with spin–orbit coupling": ["0.11: filled", "1.15: empty"]}, "charge_correction_eV": 2.12, "nearest_atoms": ["O 0.69 -0.52 0.33", "Zn -0.69 0.52 1.49", "O 0.22 -1.61 -0.18", "O -2.22 0.13 -0.05", "O -0.28 2.08 -0.07", "Cl -2.16 2.01 2.65", "Cl -1.67 -1.48 2.48", "Bi 3.75 0.04 1.35", "Cl 1.34 1.58 2.48", "Bi 1.59 2.18 -1.37", "O 3.53 1.88 0.01", "O 3.59 -1.86 -0.13", "Bi 1.98 -2.21 -1.68", "Cl 1.94 -2.11 2.68", "Cl -0.29 0.18 -2.70", "Cl 3.65 0.04 -2.67", "Bi -4.10 0.12 1.22", "Bi -0.28 3.93 1.21", "Bi -2.12 1.96 -1.30", "O 1.77 -3.84 -0.18", "Bi -2.30 -1.76 -1.32", "Bi -0.23 -3.92 1.33", "O 5.57 0.03 0.04", "O 1.69 3.93 -0.05", "O -4.13 2.02 -0.01", "O -2.19 3.96 -0.02", "O -2.05 -3.71 0.02", "Bi 3.56 -3.73 1.22", "Bi 5.49 1.94 -1.24", "O -4.08 -1.85 -0.03"]}, {"charge": 1, "method": "HSE06", "net_spin_μB": 0, "structure": "One O lies 1.42 Å from the sheet's middle plane, with 1 Cl at 1.66 Å and 1 Zn at 1.96 Å. One Zn lies 0.15 Å inwards and 0.44 Å sideways from a site of Bi, with 3 O at 1.96, 2.00 and 2.05 Å and 1 Cl at 2.38 Å. From it, that site's other neighbours are 1 O at 2.70 Å and 3 Cl at 3.07, 3.13 and 3.58 Å. A site of O is empty, and around it Bi–O is 2.22, 2.25 (×2), 2.31, 2.37 and 2.44 Å, against 2.30 Å in the perfect sheet. Those two sites are 2.30 Å apart. Of the host's atoms, these have drawn apart: Bi–Cl from 3.06 to 3.59 Å.", "Bader_charges_e": ["O -0.88", "Zn +1.35"], "one_electron_levels_in_the_gap_eV": {"HSE06": [], "r²SCAN+rVV10 with spin–orbit coupling": ["2.73 (×2): empty"]}, "charge_correction_eV": 0.56, "nearest_atoms": ["O -0.45 -0.38 1.41", "Zn 1.36 0.33 1.10", "Cl -0.59 -1.45 2.68", "O 2.96 0.03 -0.06", "O 0.91 1.98 -0.04", "Cl 2.59 1.68 2.62", "Bi -3.00 0.12 1.41", "O 1.06 -2.05 -0.15", "Bi -0.82 -2.10 -1.33", "Bi -0.89 2.21 -1.39", "O -2.73 1.91 0.06", "O -2.77 -1.77 0.10", "Cl 2.97 -1.92 2.56", "Cl -1.06 2.34 2.81", "Cl -2.84 0.06 -2.57", "Cl 0.97 0.03 -2.61", "Bi 2.95 1.97 -1.28", "Bi 4.85 0.00 1.22", "Bi 0.98 3.84 1.26", "Bi 2.92 -1.85 -1.30", "O -0.94 -3.83 -0.02", "Bi 1.14 -3.80 1.18", "O -4.78 0.09 0.10", "O -0.94 3.96 -0.05", "O 4.84 1.97 -0.02", "O 2.91 3.87 0.00", "Bi -2.86 -3.84 1.25", "O 4.88 -1.88 -0.03", "Bi -4.68 -1.82 -1.19", "Bi -2.79 3.90 1.31"], "next_states_found": [{"higher_by_eV": {"HSE06": 0.13}, "net_spin_μB": 0, "structure": "One O lies 0.22 Å along the normal and 1.39 Å sideways from a site of O, with 1 O at 1.44 Å, 1 Zn at 2.03 Å and 1 Bi at 2.35 Å. From it, that site's other neighbours are 3 O at 3.06, 3.12 and 3.94 Å and 2 Bi at 3.48 and 3.54 Å. One Zn lies 0.48 Å sideways from a site of Bi, with 3 O at 2.03 and 2.17 (×2) Å and 3 Cl at 2.44, 2.53 and 2.58 Å. From it, that site's other neighbours are 1 O at 2.78 Å and 1 Cl at 3.89 Å. Those two sites are 2.30 Å apart. Of the host's atoms, these have drawn apart: Bi–Cl from 3.06 to 3.54 Å and Bi–Cl from 3.06 to 3.57 Å."}]}, {"charge": 0, "method": "HSE06", "net_spin_μB": 1, "structure": "One Zn lies 0.71 Å inwards from a site of Bi, with 4 O at 2.03 Å. From it, that site's other neighbours are 4 Cl at 3.42 Å.", "Bader_charges_e": ["Zn +1.39"], "holes_spread_over_the_cell": 1, "one_electron_levels_in_the_gap_eV": {"HSE06": [], "r²SCAN+rVV10 with spin–orbit coupling": []}, "nearest_atoms": ["Zn 0.00 0.00 0.50", "O 1.94 0.00 -0.11", "O 0.00 1.94 -0.11", "O -1.94 0.00 -0.11", "O 0.00 -1.94 -0.11", "Cl 1.93 1.93 2.56", "Cl -1.93 1.93 2.56", "Cl 1.93 -1.93 2.56", "Cl -1.93 -1.93 2.56", "Cl 0.00 0.00 -2.71", "Bi -1.94 -1.94 -1.33", "Bi 1.94 1.95 -1.33", "Bi 1.95 -1.95 -1.33", "Bi -1.95 1.95 -1.33", "Bi 0.00 -3.74 1.21", "Bi 3.74 0.00 1.21", "Bi -3.74 0.00 1.21", "Bi 0.00 3.74 1.21", "O 3.85 1.93 -0.04", "O 1.93 3.85 -0.04", "O -3.85 1.93 -0.04", "O -1.93 3.85 -0.04", "O 1.93 -3.85 -0.04", "O 3.85 -1.93 -0.04", "O -3.85 -1.93 -0.04", "O -1.93 -3.85 -0.04"], "next_states_found": [{"higher_by_eV": {"HSE06": 0.04}, "net_spin_μB": 1, "structure": "One Zn lies 0.48 Å inwards and 0.14 Å sideways from a site of Bi, with 4 O at 2.10 (×2) and 2.12 (×2) Å and 1 Cl at 2.42 Å. From it, that site's other neighbours are 3 Cl at 3.45 and 3.49 (×2) Å. Of the host's atoms, these have drawn apart: Bi–Cl from 3.06 to 3.91 Å."}, {"higher_by_eV": {"HSE06": 0.21}, "net_spin_μB": 1, "structure": "One Zn lies 0.41 Å inwards and 0.19 Å sideways from a site of Bi, with 4 O at 2.05 (×2), 2.12 and 2.25 Å and 1 Cl at 2.42 Å. From it, that site's other neighbours are 3 Cl at 2.93, 3.40 and 3.57 Å. Of the host's atoms, these have drawn apart: Bi–Cl from 3.06 to 3.79 Å and Bi–O from 2.30 to 2.92 Å."}]}, {"charge": -1, "method": "HSE06", "net_spin_μB": 0, "structure": "One Zn lies 0.71 Å inwards from a site of Bi, with 4 O at 2.03 Å. From it, that site's other neighbours are 4 Cl at 3.45 Å.", "Bader_charges_e": ["Zn +1.39"], "one_electron_levels_in_the_gap_eV": {"HSE06": [], "r²SCAN+rVV10 with spin–orbit coupling": []}, "charge_correction_eV": 0.54, "nearest_atoms": ["Zn 0.00 0.00 0.51", "O 0.00 1.94 -0.10", "O 1.94 0.00 -0.10", "O 0.00 -1.94 -0.10", "O -1.94 0.00 -0.10", "Cl 1.94 1.94 2.59", "Cl 1.94 -1.95 2.59", "Cl -1.95 1.94 2.59", "Cl -1.95 -1.95 2.59", "Cl 0.00 0.00 -2.72", "Bi 1.94 -1.94 -1.32", "Bi -1.95 -1.94 -1.32", "Bi 1.94 1.95 -1.32", "Bi -1.95 1.95 -1.32", "Bi 0.00 -3.74 1.23", "Bi -3.74 0.00 1.23", "Bi 3.74 0.00 1.23", "Bi 0.00 3.74 1.23", "O 1.93 3.85 -0.03", "O 3.85 1.93 -0.03", "O 1.93 -3.85 -0.03", "O 3.85 -1.93 -0.03", "O -1.93 3.85 -0.03", "O -3.85 1.93 -0.03", "O -3.85 -1.93 -0.03", "O -1.93 -3.85 -0.03"], "next_states_found": [{"higher_by_eV": {"HSE06": 0.04}, "net_spin_μB": 0, "structure": "One Zn lies 0.48 Å inwards and 0.14 Å sideways from a site of Bi, with 4 O at 2.10 (×2) and 2.12 (×2) Å and 1 Cl at 2.41 Å. From it, that site's other neighbours are 3 Cl at 3.46 and 3.50 (×2) Å. Of the host's atoms, these have drawn apart: Bi–Cl from 3.06 to 3.92 Å."}]}], "lowest_neutral_shapes_of_the_search": [{"method": "r²SCAN+rVV10, roughly, in the small cell", "above_the_lowest_eV": 0.0, "net_spin_μB": 1, "structure": "One Zn lies 0.69 Å inwards from a site of Bi, with 4 O at 2.02 Å. From it, that site's other neighbours are 4 Cl at 3.39 Å."}, {"method": "r²SCAN+rVV10, roughly, in the small cell", "above_the_lowest_eV": 0.04, "net_spin_μB": 1, "structure": "One Zn lies 0.48 Å inwards and 0.14 Å sideways from a site of Bi, with 4 O at 2.08 (×2) and 2.11 (×2) Å and 1 Cl at 2.44 Å. From it, that site's other neighbours are 3 Cl at 3.40 and 3.45 (×2) Å. Of the host's atoms, these have drawn apart: Bi–Cl from 3.06 to 3.86 Å."}], "run_times": ["r²SCAN+rVV10 single point in our DFT code (54 atoms): 20 s on 4 vCPUs (AMD EPYC).", "r²SCAN+rVV10 rough relaxations of the search, up to eight in turn, in our DFT code, 18 runs (54 atoms): 89 to 3,776 s each on 4 vCPUs (AMD EPYC 9755).", "relaxations with a learned potential, and not DFT (54 atoms): 8 s on one shared H100.", "r²SCAN+rVV10 single point in our DFT code, 6 runs (150 atoms): 66 to 402 s each on 16 vCPUs (AMD EPYC, AMD EPYC 9755).", "r²SCAN+rVV10 relaxation in our DFT code, 12 runs (150 atoms): 219 to 723 s each on 16 vCPUs (AMD EPYC 9755, Intel Xeon 6975P-C).", "HSE06 single point in our DFT code (150 atoms): 15 s on one H200.", "HSE06 relaxation in our DFT code, 14 runs (150 atoms): 17 to 48 s each on one H100.", "HSE06 search for a lower electronic state in our DFT code, 6 runs (150 atoms): 45 to 59 s each on one H100.", "r²SCAN+rVV10 search for a lower electronic state in our DFT code, 7 runs (150 atoms): 325 to 719 s each on 16 vCPUs (AMD EPYC 9755).", "screened hybrid single point in our DFT code (150 atoms): 45 s on one H200.", "screened hybrid single point with a search for a lower electronic state in our DFT code, 4 runs (150 atoms): 58 to 154 s each on one H100.", "rev-vdW-DF2 single point in our DFT code (150 atoms): 45 s on 16 vCPUs (AMD EPYC).", "rev-vdW-DF2 relaxation with a search for a lower electronic state in our DFT code, 4 runs (150 atoms): 215 to 715 s each on 16 vCPUs (AMD EPYC 9755).", "r²SCAN+rVV10 spin–orbit single point in our DFT code (150 atoms): 15 s on one H200.", "r²SCAN+rVV10 spin–orbit single point with a search for a lower electronic state in our DFT code, 4 runs (150 atoms): 16 to 44 s each on one H100."]}